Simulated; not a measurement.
{"formula": "Ga3PSe3", "space_group": "Pmn2_1", "property": "orbital make-up of the electronic states", "method": {"name": "r²SCAN, with Löwdin's projections of the states", "program": "our DFT code", "known_error": "In our tests on 61 crystals, our DFT code and VASP agreed within 0.05 eV on a centre and 1 point on a share nine times in ten, but another choice of orbitals often changes a share by 10 to 60% of itself, and typically moves a centre by 0.1 eV, or by 0.3 for an early metal's d and 0.7 for a metal's p."}, "notes": ["Our DFT code projects the states on free atoms' orbitals, made orthogonal by Löwdin's method, and our own script averages over energy, so counts and shares are approximate.", "A shell's centre is the mean energy of the middle 80% of its filled states, over all its element's atoms, and its marks are the means around their 10% and 90% points. Its count includes its share of the bonds, so a formally empty shell has one too.", "Energies are from the valence-band top, and states are counted down to −17 eV. A shell may have gaps between its marks, so its centre is a mean and needn't be a level. Weight in a distant band can pull a mark far out, and the centre too.", "The shares of the highest filled and the lowest empty state are means over any states that are degenerate with them. Those within 0.3 eV can differ, since a flatter band nearby can outweigh that state.", "The rest of the states lies in shells that aren't named, such as most elements' outer s, or in no orbital, as between the atoms.", "These states are calculated without spin–orbit coupling, which would split Se 4p.", "The remaining notes are on the crystal's structure and ground state.", "The gap in r²SCAN is typically 20 to 30% too narrow, by our tests."], "structure": {"cell": {"a": 3.86, "b": 15.504, "c": 5.553}, "sites": [["Ga", "2a", 0, 0.0587, 0], ["Ga", "2a", 0, 0.5683, 0.0077], ["Ga", "2a", 0, 0.8108, 0.0114], ["P", "2a", 0, 0.9368, 0.2537], ["Se", "2a", 0, 0.1916, 0.2349], ["Se", "2a", 0, 0.4329, 0.2329], ["Se", "2a", 0, 0.6889, 0.2604]], "relaxed_in": "r²SCAN", "starting_structure": "a calculated one, made by putting other elements into a structure from the Materials Project or the Crystallography Open Database and relaxing it with the learned potential PET-OMat"}, "values": {"filled_shells": {"Ga 4s": {"electrons_per_atom": 1.0, "centre_eV": -7.77, "lower_mark_eV": -13.5, "upper_mark_eV": -4.6}, "Ga 4p": {"electrons_per_atom": 1.8, "centre_eV": null, "lower_mark_eV": null, "upper_mark_eV": -2.2}, "P 3p": {"electrons_per_atom": 3.7, "centre_eV": -3.87, "lower_mark_eV": -7.2, "upper_mark_eV": -1.8}, "Se 4p": {"electrons_per_atom": 4.4, "centre_eV": -3.11, "lower_mark_eV": -6.4, "upper_mark_eV": -1.2}}, "shares_within_0.3_eV_of_the_valence_band_top_percent": {"Se 4p": 95, "Ga 4p": 3, "the rest": 1}, "shares_within_0.3_eV_of_the_conduction_band_bottom_percent": {"Ga 4s": 39, "Se 4p": 21, "Ga 4p": 19, "P 3p": 3, "the rest": 19}, "shares_of_the_highest_filled_state_percent": {"Se 4p": 98, "Ga 4p": 1, "the rest": 1}, "shares_of_the_lowest_empty_state_percent": {"Ga 4s": 48, "Se 4p": 25, "Ga 4p": 5, "the rest": 22}}, "ground_state": {"method": "r²SCAN", "program": "our DFT code", "energy_above_hull_meV_per_atom": 6, "magnetic_order": "none"}, "notes_on_the_results": {"notes": ["Part of Ga 4p lies far down, among the s bands, which pull its lower mark down to −13.4 eV, and can pull its centre too, which comes out at −5.80 eV, so neither is given as a value."]}, "run_times": {"this_property": ["Our DFT code, r²SCAN single point with density of states (14 atoms, 105 k-points, 560-point k-mesh for the density of states): 47 s on 16 vCPUs (AMD EPYC)."]}}